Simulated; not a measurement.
{"formula": "La2PdPt3Sn2", "space_group": "P3m1", "property": "optical response and colour of a metal", "method": {"name": "r²SCAN", "program": "dft", "known_error": "In our tests on 21 metals, its reflectance near 633 nm missed the measured one by 4 percentage points in the median, but by 19 to 28 in copper, TiN and AuAl₂, and in an earlier test by 38 in VN."}, "notes": ["The spectrum is that of independent particles, without local fields or spin–orbit coupling. The free electrons' damping isn't calculated, but taken as 0.1 eV. The transitions between bands are smeared by 0.1 eV, and their lifetimes, which would smooth peaks and dips, are left out.", "A reflectance is a flat surface's at normal incidence, and the colour is that of its mirror reflection in daylight. They and ε are means over polarisations. The film is free-standing and has that mean ε, and the sunlight is AM1.5G. The sphere is far smaller than the wavelength, and a value for a range is a mean over photon energy. The dip is the lowest clear local minimum from 390 to 750 nm, and its place is only rough.", "r²SCAN misplaces the f levels of La, so the transitions from or to them are unreliable.", "The lowest plasmon is taken as the first energy at which ε₁ rises through zero with an ε₂ under 2, or under 5 if that zero is sharp. The strongest peak of energy loss can lie far higher. Over 8 eV ε₁ often grazes zero, so the plasmon can be many eV wide, and another zero could have counted. Its energy hasn't been tested against measurement."], "values": {"unscreened_plasma_energy_of_free_electrons_eV": 4.98, "least_unscreened_plasma_energy_over_polarisations_eV": 3.83, "polarisation_of_plasmon_and_onset": "across c", "lowest_plasmon_eV": 12.43, "interband_onset_eV": null, "reflectance_percent": {"450 nm": 38, "550 nm": 35, "633 nm": 43, "650 nm": 46}, "permittivity_at_633_nm": {"ε1": -0.93, "ε2": 8.5}, "dip_in_reflectance": {"wavelength_nm": 570, "reflectance_percent": 33}, "interband_ε2": {"0.5 eV": 50, "0.75 eV": 28, "1 eV": 18, "1.25 eV": 11, "1.5 eV": 8.6, "2 eV": 7.8, "3 eV": 10, "5 eV": 8.6}, "plasmonic_quality_−ε1/ε2_at_633_nm": 0.11, "colour_CIELAB": {"L*": 67, "a*": 3, "b*": -2, "C*": 4}, "sunlight_absorbed_by_an_opaque_piece_percent": 44, "daylight_through_a_10_nm_film_percent": 44, "width_of_hyperbolic_range_eV": 0.0, "absorption_of_a_small_sphere_in_water_um2_per_um3": {"400 to 700 nm": 20, "700 to 1350 nm": 8.6}, "mean_interband_ε2_from_800_to_2500_nm": 20}, "structure": {"cell": {"a": 4.615, "c": 9.617}, "sites": [["La", "1a", 0, 0, 0], ["La", "1b", "1/3", "2/3", 0.4965], ["Pd", "1a", 0, 0, 0.6717], ["Pt", "1a", 0, 0, 0.3313], ["Pt", "1b", "1/3", "2/3", 0.1723], ["Pt", "1b", "1/3", "2/3", 0.8196], ["Sn", "1c", "2/3", "1/3", 0.2487], ["Sn", "1c", "2/3", "1/3", 0.7525]], "relaxed_in": "r²SCAN", "starting_structure": "a calculated one from the Open Quantum Materials Database"}, "ground_state": {"method": "r²SCAN", "program": "dft", "energy_above_hull_meV_per_atom": 49, "magnetic_order": "none"}, "notes_on_the_results": {"notes": ["The free electrons' plasma energy is 4.98 eV (5.5 across c and 3.8 along c). The plasmon is given for light polarised across c, where the crystal conducts best. That polarisation's ε₁ first rises through zero at 2.05 eV, but with an ε₂ of 6.3 that is too damped to count as a plasmon. The lowest zero that is sharp, or has little loss, is the plasmon at 12.43 eV.", "Up to 8 eV, the mean ε₂ of the transitions between bands has a local peak of 11 at 4.1 eV. For light polarised across c, the ε₂ of the transitions between bands is already over 1 at 0.3 eV, the lowest energy that is looked at, so no onset is given. A clear window, in which it stays under 1 just above the plasmon, is looked for only where the plasmon lies under 5 eV.", "At 633 nm, by axis, ε is −2.0 + 6.5i across c and 1.1 + 12i along c.", "Between 0.5 and 5 eV, a small sphere of it in water absorbs with its most prominent peak at 1.96 eV, where its cross-section for each volume is 25 μm² per μm³ and ε is −1.9 + 6.5i for the polarisation that absorbs most. By 5 eV that cross-section has risen further, to 49. The sphere's plasmon needs ε₁ near −3.5 and a small ε₂.", "From 5.57 eV to 6.38 eV, ε₁ is negative for one polarisation and positive for another, and that is the widest of several such stretches. But to count as hyperbolic it has to be larger in size than ε₂ in both, and no such range is 0.05 eV wide. Within that stretch it comes nearest at 5.85 eV, where ε is −1.4 + 10i across c and 1.0 + 7.1i along c."]}, "run_times": {"this_property": ["r²SCAN single point with independent-particle optics (8 atoms, 450 k-points, 157 bands, k·p interpolation between the k-points): 2.2 min on 4 vCPUs (AMD EPYC)."]}}